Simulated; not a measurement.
{"material": "Pmmn RuB₂(100) on P6₄22 TaSi₂(0001)", "family": "joints between two conductors", "design": {"substrate": "TaSi2", "film": "RuB2", "fit": 1}, "method": "One abrupt interface between two stoichiometric slabs in vacuum, at 0 K, with the film strained to the substrate. Indices are on the axes of each space group's standard setting. Each crystal was relaxed beforehand in r²SCAN+rVV10 in VASP. The learned potential PET-MAD ranked its faces and endings, and with D3 chose the arrangement, and but for magnetic metals and some other magnets set the film's thinning and inner displacements and each slab's far face, which DFT holds as they are. r²SCAN+rVV10 in our DFT code (PAW, 480 eV, dipole correction) relaxed up to 6 Å on each side of the interface, and the same atoms of each slab alone, for up to three pairs of endings. The values are those of the pair with the highest work of separation less the cost of its two cuts, which is the potential's less what the bare slabs gain in DFT.", "check_against_measurements": {"summary": "The works were compared with published values for 30 pairs. The 6 pairs of solid elements, whose values rest on estimated surface energies, were 0.27 J/m² off (root mean square), but the 24 of a metal on a carbide, nitride or boride, mostly measured as liquid drops and then raised by 28% (the median by which the solid metals' calculated surface energies exceed their liquids' measured surface tensions), were 1.3 J/m² too high on average, and their differences hardly beat predicting none (1.15 against 1.26 J/m²). The work functions of 41 faces, nearly all of elements, were 0.31 eV off, and 0.11 eV too low on average. Works between other compounds, and the distance, are unchecked. About a fifth of the library was added after this comparison: most of its magnets, ordered alloys and semimetals, every crystal of over 24 atoms, and those with Pr, Nd or a noble gas.", "properties": {"work of separation": {"bar": "missed, with an error in a change of 1.18 J/m², against a bar of 0.45 and 1.44 for predicting no change", "least_change_taken_as_resolved": "1.45 J/m²"}, "contact potential": {"bar": "missed, with an error in a change of 0.41 eV, against a bar of 0.30 and 0.82 for predicting no change", "least_change_taken_as_resolved": "0.45 eV"}}}, "warnings": ["Nothing tests how far the two crystals would react in time, or whether this interface could be grown. Other faces, endings or oxygen contents can give very different values."], "substrate": {"formula": "TaSi2", "space_group": "P6_422", "lattice_lengths_A": [4.767, 4.767, 6.553], "face": "(0001)", "cells_in_the_ending": 1, "outer_planes_before_relaxing": "TaSi₂, TaSi₂ at 2.2 Å", "on_the_relaxed_bare_face": "each element's outermost atom lies at a depth of 0.0 Å for Si and 0.2 Å for Ta", "bare_work_function_eV": 4.27}, "film": {"formula": "RuB2", "space_group": "Pmmn", "lattice_lengths_A": [2.861, 4.645, 4.038], "face": "(100)", "cells_in_the_ending": 1, "outer_planes_before_relaxing": "RuB₂, RuB₂ at 1.4 Å, RuB₂ at 2.9 Å", "on_the_relaxed_bare_face": "each element's outermost atom lies at a depth of 0.0 Å for B and 0.1 Å for Ru", "note": "The lattice lengths are the unstrained crystal's, and the bare levels the strained film's.", "bare_work_function_eV": 5.12}, "fit": "2 cells of RuB₂(100) on 2 of TaSi₂(0001), with [010] along [11-20], in 39.4 Å² and 84 atoms; the film is strained by +2.6% and +2.2% in the plane and −1.2% along its normal", "values": {"work_of_separation_J_per_m2": 3.93, "shortest_distance_across_A": 2.13, "contact_potential_eV": 0.84}, "standard_errors": {}, "definitions": {"work_of_separation_J_per_m2": "The energy to part the interface into two relaxed slabs, with the film still strained.", "shortest_distance_across_A": "The shortest distance between an atom of the substrate and one of the film.", "contact_potential_eV": "The film's work function less the substrate's, on the bare faces that join."}, "search": ["the learned potential PET-MAD, with D3's dispersion, relaxed 32 placings, and has a work of separation of 4.19 J/m² for this one", "TaSi₂ ends, before relaxing and in one cell of its face, in TaSi₂, TaSi₂ at 2.2 Å", "RuB₂ ends, before relaxing and in one cell of its face, in RuB₂, RuB₂ at 1.4 Å, RuB₂ at 2.9 Å"], "other_endings": [], "bonding": "shortest distance across 2.13 Å (B–Si, the film's atom first); contacts within 1.17 times their covalent radii and 0.7 Å of both atoms' shortest: B–Si 10.2 per nm² at 2.13–2.18 Å, B–Ta 10.2 per nm² at 2.25–2.71 Å, Ru–Si 10.2 per nm² at 2.41–2.49 Å", "structure": {"cell_A": [[4.767, 0.0, 0.0], [0.0, 8.257, 0.0], [0.0, 0.0, 35.84]], "symbols": "Ta Si Si Ta Si Si Ta Si Si Ta Si Si Ta Si Si Ta Si Si Ta Si Si Ta Si Si Ta Si Si Ta Si Si Ta Si Si Ta Si Si Ru B B Ru B B Ru B B Ru B B Ru B B Ru B B Ru B B Ru B B Ru B B Ru B B Ru B B Ru B B Ru B B Ru B B Ru B B Ru B B", "substrate_atoms": 36, "positions_from_the_learned_potential_A": [[1.19, 2.06, 6.8], [3.54, 3.4, 6.69], [3.61, 0.73, 6.69], [2.38, 0.0, 8.89], [2.39, 2.82, 8.9], [4.77, 1.31, 8.9], [3.58, 2.06, 11.06], [1.24, 3.47, 11.06], [1.14, 0.67, 11.07], [1.19, 2.06, 13.25], [3.52, 3.47, 13.22], [3.63, 0.65, 13.22], [2.39, 0.01, 15.4], [2.4, 2.82, 15.38], [4.75, 1.32, 15.42], [3.54, 2.12, 17.62], [1.29, 3.51, 17.55], [1.21, 0.74, 17.52], [3.58, 6.19, 6.8], [1.16, 7.53, 6.69], [1.22, 4.86, 6.69], [4.77, 4.13, 8.89], [0.0, 6.95, 8.9], [2.38, 5.44, 8.9], [1.19, 6.19, 11.06], [3.63, 7.59, 11.06], [3.52, 4.79, 11.07], [3.58, 6.2, 13.25], [1.14, 7.6, 13.23], [1.24, 4.79, 13.23], [4.76, 4.13, 15.4], [0.0, 6.96, 15.43], [2.36, 5.44, 15.38], [1.18, 6.16, 17.58], [3.53, 7.51, 17.57], [3.49, 4.77, 17.57], [2.46, 7.18, 29.1], [1.62, 5.17, 29.15], [3.31, 5.17, 29.14], [0.08, 4.34, 27.96], [0.99, 6.35, 27.91], [3.94, 6.35, 27.91], [2.46, 7.15, 26.39], [1.55, 5.17, 26.47], [3.38, 5.17, 26.47], [0.08, 4.29, 25.08], [1.0, 6.29, 25.05], [3.92, 6.28, 25.05], [2.46, 7.1, 23.59], [1.53, 5.11, 23.65], [3.38, 5.11, 23.66], [0.06, 4.23, 22.32], [0.97, 6.22, 22.23], [3.91, 6.22, 22.22], [2.42, 7.01, 20.72], [1.55, 4.98, 20.88], [3.34, 5.06, 20.84], [0.07, 4.1, 19.58], [0.8, 6.14, 19.78], [3.86, 6.09, 19.26], [2.46, 3.05, 29.1], [1.62, 1.04, 29.15], [3.31, 1.04, 29.14], [0.08, 0.21, 27.96], [0.99, 2.22, 27.91], [3.94, 2.22, 27.91], [2.46, 3.02, 26.39], [1.55, 1.04, 26.47], [3.38, 1.04, 26.47], [0.08, 0.16, 25.08], [1.0, 2.16, 25.05], [3.92, 2.16, 25.05], [2.47, 2.98, 23.58], [1.54, 0.98, 23.65], [3.39, 0.98, 23.65], [0.1, 0.1, 22.29], [1.01, 2.09, 22.21], [3.95, 2.09, 22.23], [2.5, 2.87, 20.71], [1.56, 0.92, 20.82], [3.36, 0.85, 20.87], [0.05, 8.25, 19.49], [1.1, 2.0, 19.22], [4.14, 2.02, 19.8]], "relaxed_positions_A": [[1.19, 2.06, 6.8], [3.54, 3.4, 6.69], [3.61, 0.73, 6.69], [2.38, 0.0, 8.89], [2.39, 2.82, 8.9], [4.77, 1.31, 8.9], [3.58, 2.06, 11.06], [1.24, 3.47, 11.06], [1.14, 0.67, 11.07], [1.19, 2.06, 13.25], [3.53, 3.47, 13.24], [3.64, 0.65, 13.24], [2.4, -0.0, 15.43], [2.41, 2.81, 15.42], [4.78, 1.29, 15.45], [3.65, 2.12, 17.59], [1.31, 3.5, 17.62], [1.28, 0.76, 17.62], [3.58, 6.19, 6.8], [1.16, 7.53, 6.69], [1.22, 4.86, 6.69], [4.77, 4.13, 8.89], [0.0, 6.95, 8.9], [2.38, 5.44, 8.9], [1.19, 6.19, 11.06], [3.63, 7.59, 11.06], [3.52, 4.79, 11.07], [3.59, 6.19, 13.26], [1.14, 7.6, 13.24], [1.25, 4.79, 13.24], [4.77, 4.12, 15.42], [0.02, 6.95, 15.46], [2.37, 5.44, 15.42], [1.16, 6.16, 17.61], [3.55, 7.52, 17.61], [3.48, 4.78, 17.63], [2.4, 7.16, 29.22], [1.55, 5.15, 29.27], [3.24, 5.15, 29.26], [0.02, 4.32, 28.08], [0.92, 6.32, 28.04], [3.88, 6.32, 28.04], [2.4, 7.13, 26.51], [1.48, 5.14, 26.6], [3.31, 5.14, 26.6], [0.01, 4.26, 25.2], [0.94, 6.26, 25.18], [3.86, 6.26, 25.17], [2.4, 7.09, 23.72], [1.47, 5.1, 23.76], [3.31, 5.1, 23.76], [-0.0, 4.24, 22.41], [0.91, 6.22, 22.35], [3.85, 6.23, 22.32], [2.35, 7.05, 20.91], [1.49, 5.02, 20.96], [3.28, 5.11, 20.91], [0.0, 4.16, 19.63], [0.77, 6.21, 19.82], [3.79, 6.16, 19.26], [2.4, 3.03, 29.22], [1.55, 1.02, 29.27], [3.24, 1.02, 29.26], [0.02, 0.19, 28.08], [0.92, 2.19, 28.04], [3.88, 2.19, 28.04], [2.4, 3.0, 26.51], [1.48, 1.02, 26.6], [3.31, 1.01, 26.6], [0.01, 0.13, 25.2], [0.94, 2.13, 25.18], [3.86, 2.13, 25.17], [2.4, 2.96, 23.72], [1.48, 0.97, 23.76], [3.32, 0.97, 23.76], [0.03, 0.11, 22.38], [0.94, 2.1, 22.32], [3.89, 2.1, 22.35], [2.44, 2.93, 20.91], [1.52, 0.98, 20.91], [3.3, 0.89, 20.94], [0.04, 8.3, 19.56], [1.02, 2.09, 19.26], [4.02, 2.08, 19.82]], "largest_force_eV_per_A": 0.078}, "run_times": ["structure search with the learned potential PET-MAD and D3 (84 atoms): 137 s on 16 vCPUs (AMD EPYC).", "r²SCAN+rVV10 relaxation of a slab in our DFT code, 3 runs (36 to 84 atoms): 49 to 169 s each on 16 vCPUs (Intel Xeon).", "r²SCAN+rVV10 single point of a slab in our DFT code, 3 runs (36 to 84 atoms): 22 to 78 s each on 16 vCPUs (AMD EPYC)."]}